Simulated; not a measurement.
{"formula": "Tl5BiF8", "space_group": "R-3m", "property": "effective masses", "method": {"name": "r²SCAN without spin–orbit coupling or phonons, as the bare bands' conductivity masses, averaged over each edge's carriers at 300 K", "program": "The DFT code and BoltzTraP2 26.3.1", "known_error": "Without spin–orbit coupling, masses in compounds of Tl, Pb, Bi, Po or At can be far off, and in our tests on two lead chalcogenides were about four times the measured ones or more."}, "notes": ["A carrier's mass is the harmonic mean over directions.", "The distance to the next band is the least at one k-point, among the states within 0.1 eV of the edge.", "Spin–orbit coupling on its heavy atoms can change the masses markedly.", "Coordinates of k are in the reciprocal axes of the conventional cell.", "The remaining notes are on the crystal's structure and ground state.", "Without spin–orbit coupling, the gap in r²SCAN of a compound of Pb, Bi or Po can be far wider than the real one, as it is in PbTe and Bi₂Te₃.", "With spin–orbit coupling a gap in r²SCAN is usually too narrow, so it needn't be nearer the real one than the gap without."], "structure": {"cell": {"a": 7.82, "c": 19.325}, "sites": [["Tl", "6c", 0, 0, 0.3703], ["Tl", "9d", 0.5, 0, 0.5], ["Bi", "3a", 0, 0, 0], ["F", "6c", 0, 0, 0.2452], ["F", "18h", 0.1364, 0.8636, 0.0688]], "relaxed_in": "r²SCAN", "starting_structure": "a calculated one from the Alexandria database"}, "values": {"electron_mass_mₑ": 1.2, "electron_masses_by_direction_mₑ": {"in the ab plane": 1.2, "along c": 1.3}, "electron_density_of_states_mass_mₑ": 3.7, "effective_density_of_conduction_states_at_300_K_per_cm3": 1.8e+20, "conduction_bottom_at": "near k = (0.13, 0, 0.28)", "distance_to_the_next_conduction_band_eV": 0.0, "hole_mass_mₑ": 2.0, "hole_masses_by_direction_mₑ": {"in the ab plane": 1.4, "along c": 7.3}, "hole_density_of_states_mass_mₑ": 2.0, "effective_density_of_valence_states_at_300_K_per_cm3": 7.1e+19, "valence_top_at": "Γ", "distance_to_the_next_valence_band_eV": 0.28}, "ground_state": {"method": "r²SCAN", "program": "dft", "energy_above_hull_meV_per_atom": 85, "magnetic_order": "none"}, "notes_on_the_results": {"notes": ["The conduction band comes within 0.02 eV of its bottom at Γ too.", "The remaining notes are on the crystal's structure and ground state.", "The crystal's relaxation began in space group C2/m with 14 atoms in the primitive cell, and ended within 0.03 Å of the higher symmetry of space group R-3m."]}, "run_times": {"this_property": ["r²SCAN single point with band energies, 6 runs (14 atoms, 3×3×3 k-mesh): from 7 s (bands at 257 k-points) to 24 s (bands at 320 k-points) on 16 vCPUs, summing to 78 s.", "r²SCAN single point with band energies (14 atoms, 3×3×3 k-mesh, bands at 1 k-point): 9 s on 4 vCPUs (Intel Xeon).", "BoltzTraP2, band interpolation and Boltzmann transport (14 atoms, 7 bands, 675 irreducible k-points): 37 s on 4 vCPUs (Intel Xeon).", "Together these used 24 vCPU-minutes."]}}